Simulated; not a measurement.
{"formula": "Ag2PbMnBr8", "space_group": "P2/m", "property": "Bader charges", "method": {"name": "r²SCAN+U+rVV10 (U = 1.7 eV on Mn), with Bader's analysis of the density", "program": "our DFT code", "known_error": "In our tests on over 100 crystals, our DFT code's and VASP's mean charges of an element differed by 0.01 e in the median, and by about 0.3 e at most, in perchlorates, where our DFT code's match a calculation with all the electrons."}, "notes": ["Sites are numbered by element in the order of the structure's list, and are given only where an element's atoms differ by 0.05 e or more.", "A Bader charge is not an oxidation state: in a salt it's usually smaller, and in an alloy it also counts how the atoms share the space.", "Our own script averages the atoms' charges, and gives any maximum of the density on a bond between two like atoms of a non-metal or metalloid to those atoms.", "Electrons between the atoms, as in an electride, count as an atom's unless the density has a maximum there.", "The values leave out spin–orbit coupling.", "The remaining notes are on the crystal's structure and ground state.", "r²SCAN+U+rVV10 can choose the wrong magnetic order, or give one to a crystal that really has none."], "caution": "The crystal's structure or ground state is in some doubt; see the notes after the results.", "values": {"mean_charges_e": {"Ag": 0.62, "Pb": 1.21, "Mn": 1.36, "Br": -0.48}, "charges_of_unlike_sites_e": {"Br1": -0.4, "Br2": -0.42, "Br3": -0.54}, "mean_basin_volumes_Å3": {"Ag": 18.6, "Pb": 23.1, "Mn": 12.0, "Br": 33.7}}, "structure": {"cell": {"a": 6.767, "b": 7.913, "c": 7.03, "beta": 114.58}, "sites": [["Ag", "2i", 0, 0.2543, 0], ["Pb", "1c", 0, 0, 0.5], ["Mn", "1f", 0, 0.5, 0.5], ["Br", "2m", 0.2522, 0, 0.2335], ["Br", "2n", 0.2335, 0.5, 0.2589], ["Br", "4o", 0.2712, 0.2739, 0.7497]], "relaxed_in": "r²SCAN+U+rVV10 (U = 1.7 eV on Mn)", "starting_structure": "a calculated one from the Alexandria database"}, "ground_state": {"method": "r²SCAN+U+rVV10", "program": "our DFT code", "energy_above_hull_meV_per_atom": 48, "magnetic_order": "ferromagnetic"}, "notes_on_the_results": {"notes": ["The remaining notes are on the crystal's structure and ground state.", "The crystal's relaxation moved far from the starting structure.", "The crystal comes out as a metal with its U, which suits insulators: a U favours moments, and an order of charges or orbitals that would open a gap can be missed."]}, "run_times": {"this_property": ["Our DFT code, r²SCAN+U+rVV10 single point with Bader charges (12 atoms, 320 k-points, spin-polarised): 1.7 min on 16 vCPUs (Intel Xeon)."]}}